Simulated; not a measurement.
{"formula": "LuAlB4", "space_group": "Cmmm", "property": "Seebeck coefficient against doping and temperature", "of": {"carriers": "holes"}, "method": {"name": "Boltzmann equation at a constant relaxation time, on r²SCAN's bands with spin–orbit coupling", "program": "The DFT code and BoltzTraP2 26.3.1", "known_error": "In our tests on six undoped semimetals at 300 K, it had the wrong sign in four, and missed the measured coefficients by 9 to 177 μV/K. In later tests with the DFT code on ScAs and WSi₂, whose bands overlap by over 1 eV, it had the right signs, and missed their small coefficients by up to 7 μV/K. Our only test on a doped crystal whose bands overlap by over 0.1 eV in r²SCAN was Cu₃SbSe₄, which is really a semiconductor, and there it missed measured coefficients by up to 340 μV/K."}, "notes": ["Each mass is that of one parabolic band with as many holes and the same conductivity or Seebeck coefficient. Those are of the holes alone, and count the undoped crystal's own among them.", "The values without an axis are for grains of all orientations side by side.", "While one sign of carrier conducts, the coefficient depends on how the relaxation time changes with energy, and not on its length. The second set of values has scattering in proportion to the density of states, which in doped crystals missed measurements by more, nearly always falling short, and sometimes had the wrong sign. Among undoped semimetals it had the measured sign in CoSi, NbP, NbAs, TaAs and ScAs, but on r²SCAN's bands not in Fe₂VAl.", "Doping only moves the Fermi level in the static crystal's bands, which is crude at 10²¹ per cm³. Phonon drag and polarons are left out, and whether the crystal can be so doped or so heated isn't calculated."], "caution": "Some of these results are doubtful; see the notes after them.", "structure": {"cell": {"a": 7.262, "b": 9.248, "c": 3.49}, "sites": [["Lu", "4i", 0, 0.1998, 0], ["Al", "4g", 0.3198, 0, 0], ["B", "4h", 0.1209, 0, 0.5], ["B", "4j", 0, 0.4071, 0.5], ["B", "8q", 0.223, 0.3401, 0.5]], "relaxed_in": "r²SCAN", "starting_structure": "a measured one from the Crystallography Open Database"}, "values": {"seebeck_coefficient_microvolt_per_K": null}, "ground_state": {"method": "r²SCAN", "program": "dft", "energy_above_hull_meV_per_atom": 0, "magnetic_order": "none"}, "notes_on_the_results": {"notes": ["The interpolation misses further points by about 28 meV, which is more than our check allows. So the figures are only a guide, and aren't counted as this crystal's values.", "The undoped crystal's own electrons and holes change the coefficient by 10 μV/K or more up to 10²¹ per cm³ at 300 K, up to 10²¹ at 600 K and up to 10²¹ at 900 K, and the second set's often at heavier doping and lower temperature too. Those values hang on the overlap, and on giving electrons and holes the same relaxation time. r²SCAN can close a real gap.", "The bands have an overlap of 1.69 eV, against an overlap of 1.64 eV without spin–orbit coupling. A narrow gap or an overlap can change much with the method, and these results with it.", "Within 0.3 eV of their top, the valence bands have maxima at a point near k = (0.03, 1, 0.15) (2 valleys), at a point near k = (0.79, 0.01, 0.16) (4 valleys, 0.01 eV lower), at a point near k = (0.01, 0.46, 0.19) (4 valleys, 0.04 eV lower) and at a point near k = (0.24, 0.54, 0.17) (8 valleys, 0.05 eV lower). Here k is in the reciprocal axes of the conventional cell. Valleys with a barrier of under 15 meV between them count as one.", "BoltzTraP2 interpolated the bands from 846 k-points that symmetry leaves distinct, and misses further points in and around the overlap by about 28 meV.", "If the real crystal has a gap, even HSE06 may leave it too narrow or closed, since the structure was relaxed without one, which can move the bonds that set it.", "The undoped values hang on the overlap, and the coefficient above all on the assumption that electrons and holes have the same relaxation time.", "The highest power factor is sought among the dopings of 10¹⁷ to 10²¹ per cm³ that give the coefficient the carriers' own sign, and leave the Fermi level within 0.5 eV of the overlap. At 600 and 900 K it is still rising at one of those limits. At 300, 600 and 900 K its coefficient is under 100 μV/K in size, so the carriers' own conduction of heat would leave a poor thermoelectric."]}, "run_times": {"this_property": ["r²SCAN+SOC single point with band energies, 4 runs (12 atoms, 432 k-points): from 16 s (bands at 63 k-points) to 29 s (bands at 266 k-points) on 16 vCPUs (AMD EPYC), summing to 1.7 min.", "BoltzTraP2, band interpolation and Boltzmann transport (12 atoms, 10 bands, 846 irreducible k-points): 36 s on 4 vCPUs (AMD EPYC).", "BoltzTraP2, band interpolation and search for valleys (12 atoms, 10 bands, 846 irreducible k-points): 30 s on 4 vCPUs (AMD EPYC).", "Together these used 32 vCPU-minutes."]}}